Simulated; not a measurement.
{"formula": "Li2PtIn", "space_group": "F-43m", "property": "surface energy and work function", "of": {"face": "(1 0 0)", "terminations": ["LiIn, with LiPt at 1.58 Å beneath it as cut", "LiPt, with LiIn at 1.58 Å beneath it as cut"]}, "method": {"name": "r²SCAN on a slab", "program": "dft", "known_error": "In our r²SCAN tests, work functions were 0.2 eV too low on average and up to 0.7 (37 faces of 16 crystals), and five elements' mean surface energies within 21% of measurement; compounds' are untested."}, "notes": ["The surface stress is rough: in our test on one face of a metal, it went from 0.8 to 1.9 N/m with the mesh and the thickness.", "The cut breaks 20.0 Li–In (2.74 to 3.16 Å), 20.0 Li–Pt (2.74 to 3.16 Å), 10.0 Li–Li (2.74 Å) and 10.0 Pt–In (2.74 Å) bonds per nm², for the two new faces together.", "The slab's two sides differ, so its energy and stress are their means, and any pair of numbers is in the order of the terminations.", "The slab is bare and stoichiometric. A learned potential (PET-OMat) chose its cut and starting positions, from which r²SCAN relaxed it, with its middle held. A reconstruction may have been missed, and no other thickness was tried.", "The values leave out spin–orbit coupling."], "structure": {"cell": {"a": 6.327}, "sites": [["Li", "4a", 0, 0, 0], ["Li", "4c", 0.25, 0.25, 0.25], ["Pt", "4b", 0.5, 0.5, 0.5], ["In", "4d", 0.75, 0.75, 0.75]], "relaxed_in": "r²SCAN", "starting_structure": "a calculated one from the Materials Project", "slab": {"atoms": 20, "thickness_A": 15.8, "surface_cell": {"a": 4.47, "b": 4.47, "gamma": 90.0}}}, "values": {"mean_surface_energy_J_per_m2": 1.07, "work_function_eV": [3.48, 3.43], "mean_tensile_surface_stress_averaged_over_directions_N_per_m": 1.0, "outer_atoms_move_out_from_slab_middle_A": [{"Li": 0.09, "In": -0.04}, {"Li": 0.38, "Pt": -0.21}]}, "ground_state": {"method": "r²SCAN", "program": "dft", "energy_above_hull_meV_per_atom": 0, "magnetic_order": "none"}, "notes_on_the_results": {"notes": ["Another cut of this face gives 1.08 J/m²."]}, "run_times": {"this_property": ["The learned potential PET-OMat, first guess at the structure, which DFT may not use (4 atoms): 11 s on 4 vCPUs (AMD EPYC).", "The learned potential PET-OMat, screening and relaxations of candidate slabs, 3 runs (at most 112 atoms): from 19 s (1 face) to 1.9 min (8 faces) on 16 vCPUs (AMD EPYC), summing to 2.9 min.", "r²SCAN relaxation in a fixed cell, 2 runs (cell with vacuum, 4 steps): 27 s (16 atoms, 81 k-points) and 4.9 min (28 atoms, 54 k-points) on 4 vCPUs.", "r²SCAN relaxation in a fixed cell, 3 runs (cell with vacuum, 4 steps): from 23 s (20 atoms, 81 k-points) to 60 s (40 atoms, 36 k-points) on 16 vCPUs, summing to 1.9 min.", "r²SCAN single point, 3 runs (cell with vacuum): from 10 s (16 atoms, 169 k-points) to 2.5 min (40 atoms, 81 k-points) on 16 vCPUs (Intel Xeon), summing to 3.2 min.", "r²SCAN single point, 7 runs: from 39 s (4 atoms, 3,042 k-points) to 5.0 min (32 atoms, 91 k-points, cell with vacuum) on 4 vCPUs, summing to 15 min.", "Together these used 3.5 vCPU-hours.", "These runs were for 5 cuts of its faces together."]}}